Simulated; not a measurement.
{"formula": "BaErMn2O5", "space_group": "P4/nmm", "property": "electric field gradients and quadrupole couplings", "method": {"name": "r²SCAN+U (U = 1.7 eV on Mn)", "program": "our DFT code", "known_error": "In our tests on 74 crystals, none a known magnet or with a U, 83 quadrupole couplings lay typically 10% from the measured ones, but small ones can be far off, and in four salts with nearly degenerate d orbitals Fe's Mössbauer splittings were mostly 1.6 to 3 times too large."}, "notes": ["The gradients are for atoms at rest. Vzz is the tensor's principal value of largest size. A coupling is the size of eQVzz/h, for the isotope's tabulated quadrupole moment Q (Stone, IAEA, INDC(NDS)-0833, 2021). A site's number counts its element's sites in the structure's order.", "The gradients are those of the magnetic state, whose order, uneven filling of the orbitals or slight distortion can give a site a gradient or an asymmetry that the structure's symmetry forbids. Where it makes a site's atoms differ, the largest is given. An NQR line leaves out the hyperfine field of that order, which would split it.", "In our tests on five metals of lanthanides with 4f in the core, each relaxed in both codes, our DFT code's and VASP's gradients at atoms other than the lanthanide and Pt differed by up to a quarter, and small ones and their asymmetries by more.", "Any hyperfine field from the 4f moments of Er is left out.", "The remaining notes are on the crystal's structure and ground state.", "Er is calculated as trivalent, with its 4f electrons held in the core, so their moment and levels are left out. Its PAW file is pslibrary's, regenerated with an added f projector that was set by agreement with VASP.", "r²SCAN+U can choose the wrong magnetic order, or give one to a crystal that really has none."], "caution": "Some of these results are doubtful; see the notes after them.", "structure": {"origin_choice": 2, "cell": {"a": 5.542, "c": 7.58}, "sites": [["Ba", "2a", 0.75, 0.25, 0], ["Er", "2b", 0.75, 0.25, 0.5], ["Mn", "2c", 0.25, 0.25, 0.2622], ["Mn", "2c", 0.25, 0.25, 0.7231], ["O", "2c", 0.25, 0.25, 0.995], ["O", "8j", 0.0061, 0.0061, 0.6812]], "relaxed_in": "r²SCAN+U (U = 1.7 eV on Mn)", "starting_structure": "a calculated one from the Materials Project"}, "values": {"sites": {"Ba": {"Vzz_1e21_V_per_m2": 11.8, "asymmetry": 0.0, "isotope": "137Ba", "quadrupole_coupling_size_MHz": 67.3, "highest_NQR_line_MHz": 33.7}, "Er": {"Vzz_1e21_V_per_m2": null}, "Mn1": {"Vzz_1e21_V_per_m2": 2.99, "asymmetry": 0.0, "Vzz_axis": "along c (towards a neighbouring O)", "isotope": "55Mn", "quadrupole_coupling_size_MHz": 23.8, "highest_NQR_line_MHz": 7.15}, "Mn2": {"Vzz_1e21_V_per_m2": -0.26, "asymmetry": 0.0, "Vzz_axis": "along c (towards a neighbouring O)", "isotope": "55Mn", "quadrupole_coupling_size_MHz": 2.04, "highest_NQR_line_MHz": 0.611}, "O1": {"Vzz_1e21_V_per_m2": 4.04, "asymmetry": 0.0, "isotope": "17O", "quadrupole_coupling_size_MHz": 2.5, "highest_NQR_line_MHz": 0.75}, "O2": {"Vzz_1e21_V_per_m2": 5.8, "asymmetry": 0.13, "isotope": "17O", "quadrupole_coupling_size_MHz": 3.59, "highest_NQR_line_MHz": 1.07}}}, "ground_state": {"method": "r²SCAN+U", "program": "our DFT code", "energy_above_hull_meV_per_atom": 0, "magnetic_order_without_4f_moments": "antiferromagnetic", "kind_of_order_is_decided_in_this_method": false}, "notes_on_the_results": {"notes": ["In 10²¹ V/m², Vzz comes out as +1.11 (asymmetry 0.00) at Er. That isn't given as a value, since the 4f electrons are frozen as a round shell, which leaves out their own gradient.", "At Mn2, a coarser mesh of k-points changes the gradient by 7%.", "By Löwdin's projections, Mn1's d orbitals hold 5.23 electrons, and dxy + dx²−y² − (dxz + dyz)/2 − dz² is −0.03, with z along the axis of Vzz; Mn2's d orbitals hold 5.12 electrons, and dxy + dx²−y² − (dxz + dyz)/2 − dz² is −0.32, with z along the axis of Vzz. These counts move charge from anions to cations, so they compare only between sites with like neighbours, and to about 0.03 electron. A positive imbalance makes Vzz more positive, but uneven p orbitals, which aren't counted, often outweigh it.", "At Ba, O1 and O2, a coarser mesh of k-points may change the gradient by up to a quarter, or by 0.04 × 10²¹ V/m² where it is small.", "The remaining notes are on the crystal's structure and ground state.", "The Mn ions lie on a symmetry axis and, by a rough count from the net moment, may have their d level partly filled, and no run started from a Jahn–Teller distortion that alternates from ion to ion. So r²SCAN+U could have missed a gap that needs such a distortion, or an order of the orbitals or charges.", "The electrons with a U may settle in several states, and this is the lowest that a search found in this cell.", "The crystal comes out as a metal with its U, which suits insulators: a U favours moments, and an order of charges or orbitals that would open a gap can be missed."]}, "run_times": {"this_property": ["Our DFT code, r²SCAN+U single point with electric field gradients, 2 runs (18 atoms, spin-polarised): 45 s (392 k-points) and 68 s (768 k-points) on 16 vCPUs (AMD EPYC).", "Our DFT code, r²SCAN+U single point (18 atoms, 392 k-points, spin-polarised): 54 s on 16 vCPUs (AMD EPYC).", "Together these used 45 vCPU-minutes."]}}